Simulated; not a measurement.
{"property": "migration barrier of a dopant or an impurity", "host": "AlN", "host_structure": "wurtzite", "guest": "Cl", "defect": "interstitial Cl", "charge": 1, "unpaired_electrons": 0, "choice_of_charge": "A rough first look in r²SCAN tried the charges +1 and −1. This one was taken as the lowest of those over part of the gap. It needn't be the stable one at a given Fermi level.", "definition": "The highest point of the lowest path that was found on which the guest can travel without end in at least one direction, counted from the defect's lowest form (a form is a relaxed local minimum), at a fixed charge and spin. As for diffusion in equilibrium, the path needn't pass through that form, though a guest that starts there has to get out of it first. The guest may take a host atom's site while that atom stays beside it (within 3.3 Å for the lowest form, unless the path has a lower one, and about 4.7 Å on the way, or 0.3 Å more in the larger cell). It leaves out the energy to form the defect, and any trapping at others.", "method": "Plane-wave PAW DFT in our DFT code, on the host's r²SCAN lattice, with the supercell fixed and all atoms free. Forms were relaxed from many starts and joined by climbing-image elastic bands, in r²SCAN at 420 eV, in 96 sites with one mean-value k-point. The search then went on from its low forms and hops in 300 sites with the Γ point. In all it took 145 relaxations and 132 bands in r²SCAN. r²SCAN's barrier is from single points on the deciding structures, at 520 eV with one mean-value k-point. HSE06's adds to each of those the change from r²SCAN to HSE06 in the 96-site cell, where both relaxed the forms and the bands. HSE06 had no search of its own. The barrier has no spin polarisation. Single points at 420 eV, with the searches' k-points, then tested the lowest form and the highest saddle against r²SCAN's triplet and, if that lay under 2.5 eV above, against a start with opposite spins. Warnings about magnetism can come from those. A charged cell has a uniform background, and no correction, which would nearly cancel in a barrier. There is no zero-point, thermal, spin–orbit or added dispersion term.", "known_errors": "Against measured barriers of interstitials, r²SCAN missed 13 in covalent semiconductors, mostly silicon, by 0.11 eV on average (at worst 0.75 too low); 5 of H, Li and He in TiO₂, SnO₂ and In₂O₃ by 0.42 eV on average (at worst 1.15 too low); and 10 loosely measured ones, most in nitrides, by 0.43 eV on average (at worst 1.15 too low). HSE06 did about as well. None was of a halogen or in HfO₂, ZrO₂ or Al₂O₃, and a measured barrier can include trapping or be along a harder direction. The search can miss a lower form or path. A second one, with other random starts and twice the effort, moved 3 of 97 barriers by over 0.1 eV. VASP, on the same structures, came within 0.02 eV of 18 r²SCAN barriers of closed-shell defects in hosts with a gap, on average, and 0.11 at worst.", "migration_barrier_eV": {"r2SCAN": 1.49, "HSE06": 1.54}, "r2SCAN_barrier_is_for_travel": "in all three dimensions", "directions": {"about": "These are r²SCAN's as relaxed, and those by extent count from form A. Directions and planes are in the conventional cell, and stand for their equivalents, which together may span more dimensions than one path does. All but the lowest had a lighter search, and so are upper bounds.", "r2SCAN_barriers_by_extent_of_travel_eV": {"in all three dimensions": 1.49}}, "path": {"about": "Structures and energies here are r²SCAN's as relaxed, before the final single points, and energies count from form A. A letter stands for all of a form's copies by symmetry, and a hop may be taken either way. Up to five of the lowest forms are listed, with those on the path. Other atoms than those named may lie well off their sites.", "forms": {"A": {"r2SCAN_energy_eV": 0.0, "is": "Cl between the sites. Nearest to the guest are 1 N at 1.69 Å."}, "B": {"r2SCAN_energy_eV": 0.24, "is": "Cl on a site of N, with a displaced N atom 2.7 Å from it. Nearest to the guest are 4 Al at 2.19 to 2.40 Å and 1 N at 2.66 Å."}, "C": {"r2SCAN_energy_eV": 0.56, "is": "Cl 0.4 Å from a site of N, with a displaced N atom 2.5 Å from it. Nearest to the guest are 4 Al at 2.27 to 2.34 Å and 1 N at 2.46 Å."}, "D": {"r2SCAN_energy_eV": 0.57, "is": "Cl 0.3 Å from a site of N, with a displaced N atom 2.4 Å from it. Nearest to the guest are 4 Al at 2.18 to 2.53 Å and 1 N at 2.37 Å."}, "E": {"r2SCAN_energy_eV": 0.68, "is": "Cl between the sites. Nearest to the guest are 1 N at 1.69 Å and 1 Al at 2.08 Å."}, "F": {"r2SCAN_energy_eV": 0.83, "is": "Cl between the sites. Nearest to the guest are 1 N at 1.67 Å and 1 Al at 2.08 Å."}}, "hops": [{"hop": 1, "between": ["F", "A"], "largest_moves": "Al by 1.5 Å and Cl by 1.0 Å", "r2SCAN_energies_along_it_eV": [0.83, 1.49, 1.1, 0.49, 0.0], "is_the_highest": true}, {"hop": 2, "between": ["F", "E"], "largest_moves": "Cl by 1.1 Å", "r2SCAN_energies_along_it_eV": [0.83, 0.96, 1.17, 0.85, 0.68]}, {"hop": 3, "between": ["E", "A"], "largest_moves": "Cl by 1.1 Å and N by 1.0 Å", "r2SCAN_energies_along_it_eV": [0.68, 0.94, 0.6, 0.12, 0.0]}], "a_sequence_of_hops_that_repeats": [1, 2, 3], "at_the_highest_saddle": "Nearest to the guest are 1 N at 1.76 Å, 1 Al at 2.06 Å and 1 N at 2.10 Å."}, "r2SCAN_as_relaxed_by_sites_in_the_supercell_eV": {"96": 1.5, "300": 1.49, "96, for the larger cell's form and saddle": 1.5}, "structures": {"about": "The cells are the host's r²SCAN ones. The atoms are those within 4.5 Å of the guest, in Å from it, as r²SCAN relaxed them. The saddle needn't lie beside the lowest form.", "space_group": "P6_3mc (186)", "conventional_cell_ang": [[3.107, 0.0, 0.0], [-1.553, 2.69, 0.0], [0.0, 0.0, 4.978]], "supercell_ang": [[0.0, 0.0, 14.935], [15.533, 0.0, 0.0], [-7.767, 13.452, 0.0]], "lowest_form": ["Cl 0.00 0.00 0.00", "N 0.61 -0.35 1.53", "Al 0.55 -0.32 -2.03", "Al -1.24 0.71 1.68", "N -1.14 0.66 -1.84", "Al 2.18 0.66 1.63", "Al 0.52 -2.22 1.63", "N -1.10 2.42 0.90", "N -2.65 -0.26 0.90", "Al -1.08 2.41 -1.04", "Al -2.63 -0.27 -1.04", "N 2.13 0.63 -1.80", "N 0.52 -2.16 -1.80", "N 2.04 2.37 0.87", "N -1.03 -2.95 0.87", "Al 2.05 2.37 -1.05", "Al -1.03 -2.96 -1.05", "Al 0.48 3.29 1.48", "Al -2.61 -2.07 1.48", "N 0.49 3.28 -1.62", "N -2.60 -2.07 -1.62", "N 3.60 -0.28 0.86", "N 2.04 -2.98 0.86", "N -1.12 0.64 3.51", "Al 3.60 -0.28 -1.06", "Al 2.05 -2.98 -1.06", "Al -1.17 0.68 -3.70", "Al 0.49 -0.28 3.97", "N 0.51 -0.30 -4.02", "N 2.10 0.63 3.50", "N 0.50 -2.14 3.50", "Al 2.20 0.69 -3.68", "Al 0.50 -2.25 -3.68", "Al 3.60 -2.08 1.47", "N 3.60 -2.08 -1.64"], "highest_saddle": ["Cl 0.00 0.00 0.00", "N -1.11 0.64 -1.20", "Al 1.61 -0.93 -0.88", "N 0.98 -0.57 1.77", "Al -0.68 0.39 2.18", "Al -0.76 2.34 -0.41", "Al -2.41 -0.51 -0.41", "N -0.70 2.20 1.51", "N -2.26 -0.50 1.51", "N 2.70 0.43 -1.11", "N 0.97 -2.56 -1.11", "Al -0.73 0.42 -3.03", "Al 2.45 2.18 -0.41", "Al -0.67 -3.22 -0.41", "Al 2.50 0.39 2.14", "Al 0.91 -2.36 2.14", "N 0.87 3.05 -1.01", "N -2.21 -2.28 -1.01", "N 0.91 -0.53 -3.36", "N 2.44 2.16 1.48", "N -0.65 -3.19 1.48", "Al 0.88 3.07 2.08", "Al -2.22 -2.30 2.08", "Al 0.89 -2.42 -3.01", "Al 2.54 0.44 -3.01", "N -3.88 0.41 -1.02", "N -2.29 3.16 -1.02", "N -0.68 0.39 4.04", "Al 4.17 -0.49 -0.39", "Al 2.51 -3.37 -0.39", "N -0.67 2.21 -3.54", "N -2.25 -0.52 -3.54", "N 4.04 -0.51 1.49", "N 2.46 -3.24 1.49", "Al 0.88 3.08 -2.92", "Al -2.23 -2.30 -2.92", "Al -2.24 3.09 2.10", "Al -3.80 0.40 2.10", "Al -3.81 2.20 -0.42"]}, "warnings_in_any_run_including_those_set_aside": {"cutoff_below_recommended": "The cutoff of 420 eV is below the recommended 500 eV.", "neb_end_point": "The first end point is at least 0.143 eV higher than another geometry on the same side of the energy maximum, so the barrier from this end point is underestimated.", "lost_moment": "An atom or the cell lost its initial magnetic moment."}, "run_times": ["a first look at one charge, with several r²SCAN relaxations side by side, in our DFT code (97 atoms): 80 s on 16 vCPUs (AMD EPYC).", "a stretch of the search, which is many r²SCAN relaxations and elastic bands, in our DFT code, 3 runs (97 to 301 atoms): 2,509 to 3,390 s each on 16 vCPUs (AMD EPYC).", "r²SCAN single point, in our DFT code, 2 runs (97 atoms): 15 to 19 s each on 16 vCPUs (AMD EPYC).", "r²SCAN single point, at the higher cutoff and on the finer mesh, in our DFT code, 2 runs (301 atoms): 48 to 68 s each on 16 vCPUs (AMD EPYC).", "relaxations in r²SCAN and then in HSE06, in our DFT code (97 atoms): 48 s on 16 vCPUs (AMD EPYC).", "elastic bands in r²SCAN and then in HSE06, with their ends' relaxations, in our DFT code (97 atoms): 222 s on 16 vCPUs (AMD EPYC).", "HSE06 single point, in our DFT code (97 atoms): 36 s on 16 vCPUs (AMD EPYC).", "r²SCAN single points that test a closed shell against spin-polarised states, in our DFT code, 3 runs (97 to 301 atoms): 26 to 144 s each on 16 vCPUs (AMD EPYC)."]}